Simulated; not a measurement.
{"formula": "Cs2GeSe3", "space_group": "C2/m", "property": "band gap", "method": {"name": "HSE06, without phonons or spin–orbit coupling, but for the values that name the coupling", "program": "dft", "known_error": "In our tests on 150 semiconductors to which it gave 1 to 4 eV, HSE06 missed the measured gap by 0.3 eV on average, and was up to about 1 eV too narrow in ionic ones."}, "notes": ["Coordinates of k are in the reciprocal axes of the conventional cell."], "caution": "The crystal's structure or ground state is in some doubt; see the notes after the results.", "values": {"band_gap_eV": 2.67, "gap_type": "indirect", "valence_top_at": "Γ", "conduction_bottom_at": "zone-boundary point k = (1, 0, −0.5)", "least_direct_gap_eV": 2.79, "least_direct_gap_at": "zone-boundary point k = (1, 0, −0.5)", "band_gap_with_spin_orbit_eV": 2.66}, "structure": {"cell": {"a": 14.068, "b": 7.383, "c": 10.244, "beta": 123.53}, "sites": [["Cs", "4i", 0.0847, 0, 0.3615], ["Cs", "4i", 0.2991, 0, 0.1782], ["Ge", "4i", 0.3844, 0, 0.8168], ["Se", "4g", 0, 0.2582, 0], ["Se", "4i", 0.2053, 0, 0.7722], ["Se", "4i", 0.3941, 0, 0.6001]], "relaxed_in": "r²SCAN+rVV10", "starting_structure": "a calculated one from the Materials Project"}, "ground_state": {"method": "r²SCAN+rVV10", "program": "dft", "energy_above_hull_meV_per_atom": 0, "band_gap_eV": 2.03, "magnetic_order": "none"}, "notes_on_the_results": {"notes": ["The gap with spin–orbit coupling is HSE06's, less the 0.01 eV that the coupling takes from the gap in r²SCAN on this structure.", "The remaining notes are on the crystal's structure and ground state.", "Learned potentials relaxed some other structures of this formula and put them higher, and DFT didn't calculate them, so one may still be lower."]}, "run_times": {"this_property": ["HSE06 single point with band energies (12 atoms, 3×3×3 k-mesh, bands at 6 k-points): 25 s on 16 vCPUs (AMD EPYC).", "r²SCAN single point, 2 runs (12 atoms): 6 s (3×3×3 k-mesh) and 17 s (100 k-points) on 4 vCPUs (AMD EPYC).", "r²SCAN single point with band energies (12 atoms, 3×3×3 k-mesh, bands at 66 k-points): 17 s on 16 vCPUs (AMD EPYC).", "r²SCAN single point with band energies, 3 runs (12 atoms, 3×3×3 k-mesh): from 10 s (bands at 11 k-points) to 28 s (bands at 6 k-points) on 4 vCPUs, summing to 52 s.", "r²SCAN+SOC single point with band energies (12 atoms, 3×3×3 k-mesh, with a search for the band edges over many further k-points): 20 s on 16 vCPUs (AMD EPYC).", "Together these used 22 vCPU-minutes.", "Of these, the runs added for a study of the band edges with spin–orbit coupling (methods run: r²SCAN, r²SCAN+SOC) used 15 vCPU-minutes.", "A calculation may also rest on runs that weren't added for it."]}}